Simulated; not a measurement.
{"subject": "A step of wet etching: the Sn–O bond of Sn(CH₃)(OH)₂–OSn(OH)₂CH₃, attacked in water by H₂PO₄⁻, with 3 further water molecules", "context": "The cluster is a free molecule that stands for one site of a tin-oxo resist, with no lattice to hold it. A metal starts with at most four neighbours here, fewer than it has in many solids, and so may react far more easily than its film. Its levels include its uptake of water, which is taken to be fast, so they aren't like for like with a nonmetal's. It can take up only the case's own few waters, which it shares with any second metal, so it may still have too few. The etchant is met in hot phosphoric acid. Clusters and etchants are crossed systematically, so this needn't be a workable etch, and one step's rate isn't a film's etch rate.", "cluster_smiles": "[CH3][Sn]([OH])([OH])[O:2][Sn:1]([CH3])([OH])[OH]", "etchant_smiles": "[O-:3]P(O)(O)=O", "numbered_atoms": "1 is the centre, 2 leaves it, and 3 or an atom like it attacks. Protons on N, O, S and halogens are free to move, so the names are of the starting forms.", "total_charge": -1, "method": {"search": "A learned potential (OrbMol-v2), with a correction for the solvent that we fitted to DFT, searched at random for the complexes, intermediates and saddles, with protons passing directly or by way of the other molecules. It kept only paths on which the named etchant breaks the named bond, though a water may bind the centre too, and which leave the cluster's other bonds whole. So an attack by another of the molecules, on another bond or on a capping group may be faster. It also left out structures with a further bridge to a metal, which can be much lower. Most of that search ran on a quicker network that we taught to copy the potential, which then refined the lowest. A second search tried more of the waters on each metal, and other ways of sharing them and their protons, at the minima and saddles of the likelier paths, and a third did so again at those that then seemed to decide the barrier. DFT converged those that seemed clearly lower, and ωB97M-V chose among them. B3LYP-D4 binds each of a metal's ligands about 10 kJ/mol more weakly than ωB97M-V. That, and its liking for H₃O⁺, were then allowed for in choosing those forms, the paths and the side wells. All structures are closed shells, so no path by way of radicals, or of the solid's own electrons and holes, was searched.", "structures_and_vibrations": "B3LYP-D4 in PySCF, in a C-PCM continuum of water with SMD's radii (but at least 2 Å for metals), then converged the lowest candidates, followed each saddle downhill to both its ends by relaxations in short steps, and gave the vibrations, by differences of its forces. Its basis is def2-SVP on H to F, and def2-TZVP on heavier atoms without the main groups' f functions, with diffuse functions on N, chalcogens and halogens. Every structure, vibration and energy here is from DFT or beyond. ", "energies": "Final energies are single points by PySCF, in the def2-TZVPD basis with density fitting, in SMD's continuum of water at 25 °C, with SMD18's radii for Br and I and at least 2 Å for each metal. Elements past Kr have def2's scalar-relativistic core potentials, and there is no other relativity, no spin–orbit coupling and no counterpoise correction. The second continuum is C-PCM, with 1.2 times the van der Waals radii (1.32 Å for H, and at least 2.4 Å for metals) and no surface tensions. The values in a vacuum are on the same structures. There most ions with two or more negative charges don't bind their last electrons, which only the basis holds in. CCSD(T) is a composite estimate of its basis limit in a vacuum, with ωB97M-V's solvation energy added: Hartree–Fock in quadruple zeta, MP2's correlation extrapolated from triple and quadruple zeta (both by PySCF), and Psi4's DLPNO-CCSD(T) less its local MP2 in triple zeta, with its normal cut-offs, but for a tight one on pairs and looser ones on triples. The bases are jun-cc-pV(n+d)Z for H, B to F and Al to Cl, cc-pwCVnZ for the d block, and aug-cc-pwCVnZ less its highest diffuse shell for the heavier p block, with core potentials from Cu on. The d block's outer cores and the heavier p block's d shells are correlated, and other cores are frozen. On 14 small reactions of ours, the local approximation was 0.014 eV (0.6% of their mean size) from canonical CCSD(T) on average, and at most 0.04 eV (3%), and bound every complex a little too weakly.", "charges_and_bond_orders": "Charges, Wiberg's bond orders (both in intrinsic atomic orbitals) and frontier levels are ωB97M-V's in SMD. Atoms are numbered by their lines in that point's own structure, and angles are in degrees.", "free_energies": "A free energy adds to each method's energy the zero-point and thermal terms of a rigid rotor and harmonic oscillator, with Grimme's free-rotor entropy for soft modes, at 1 mol/L. Each state is the lowest arrangement that was found for it, with no symmetry number or entropy of conformers, so values are for one bond. Changes of conformer and of hydrogen bonds, the moves of protons away from an intermediate's centre or within the reactants' and products' complexes, and a metal's uptake of water are all taken to be fast.", "barriers_and_rates": "The barrier is the largest rise in free energy along the path, from the separate reactants, their complex, or any intermediate that is reached before that rise's top. B3LYP-D4, with estimated thermal terms, judges which minima off the path are so reached. But where such a minimum seemed deep enough to raise the barrier, and its way in lay within about 30 kJ/mol of that top, ωB97M-V at 25 °C settles it for all methods. Every method's barrier is along the path that is lowest by ωB97M-V, which needn't be its own lowest. Rates are Eyring's, with no tunnelling or recrossing. The continuum is that of pure water at 25 °C at every temperature, which is a rough stand-in for a hot or concentrated bath, and its own entropy is counted in the energy. Bringing molecules together costs a gas's entropy here, so a barrier from the separate reactants probably grows too fast with temperature, by roughly 15 kJ/mol in 100 K, and these rates give no reliable activation energy."}, "known_errors": "These calculations missed their check against measurements, in every method. On 31 measured rates of molecules in water, ωB97M-V's barriers are 13 kJ/mol (17%) off on average, which is over a hundredfold in rate. It orders 49 of 53 clearly different pairs of molecules' rates rightly, but its differences are about as far off as the measured ones are large. Against 19 etch rates of Si, Ge and their compounds, each taken as one site's barrier, it's 27 kJ/mol (30%) off, and orders only 16 of 21 clear pairs rightly, so it doesn't predict selectivities. Its 22 activation energies are 30 kJ/mol (51%) too low on average. No molecule tested an oxidation, fluoride's attack on Si, or any bond of Si or Ge but Si–O, and nothing tested HfO₂, ZrO₂, a low-k film or any III–V compound but AlN. For metals, ωB97M-V's barriers are 15 kJ/mol (29%) too low on average for eight exchanges on dissolved Al and Ga. Against nine etch rates of metals' oxides they are 44 (54%) too low, and order only 8 of 14 clear pairs rightly. In our own tests, three new searches in place of the one, with an earlier and less thorough way of following them up, moved 102 barriers by 4 kJ/mol (6%) on average, 13 of them by over 10, and by at most 26. Converging and vibrating the structures again in a triple-zeta basis on every atom moved 21 smaller cases' barriers by 1.2 kJ/mol (1.4%) on average, and by at most 4. The forces leave out the grid's response. Adding it, on a finer grid, moved 34 structures' free energies by 0.3 kJ/mol on average (0.4% of a typical barrier), and by at most 3.", "separate_reactants": {"about": "The zero of every level is the cluster alone at 1 mol/L, and the etchant together with its waters at 1 mol/L, each in the continuum. Its metal has taken up no more water there, so the other levels include any that it then binds.", "cluster": {"centre": "Sn6", "centre's_charge": 1.85, "centre's_neighbours": [{"atoms": "Sn6–O5", "group": "O(Sn), which leaves", "length_ang": 2.002, "bond_order": 0.67, "charge": -1.05, "hydrogen_bonds_accepted": 0}, {"atoms": "Sn6–C7", "group": "CH₃", "length_ang": 2.119, "bond_order": 0.88, "charge": -0.85, "angle_from_the_leaving_atom": 118}, {"atoms": "Sn6–O8", "group": "OH", "length_ang": 2.014, "bond_order": 0.66, "charge": -0.97, "hydrogen_bonds_accepted": 0, "angle_from_the_leaving_atom": 102}, {"atoms": "Sn6–O9", "group": "OH", "length_ang": 2.014, "bond_order": 0.66, "charge": -0.97, "hydrogen_bonds_accepted": 0, "angle_from_the_leaving_atom": 102}], "highest_filled_eV": -10.614, "lowest_empty_eV": 0.125}, "etchant_with_its_waters": {"molecules": "H₂PO₄⁻ + 3 H₂O", "highest_filled_eV": -10.132}}, "mechanism": "binding first: the metal takes a new group, beside its waters or in place of one, and the bond breaks afterwards", "lowest_path_found": [{"point": "the reactants' complex", "molecules": "Sn₂C₂H₁₂O₆ + H₂PO₄⁻ + 2 H₂O", "free_energy_at_25_C_kJ_per_mol": {"ωB97M-V": -13.8, "PBE0-D3(BJ)": -17.5, "r²SCAN-D4": -24.7, "LC-ωPBE-D3(BJ)": -18.1, "ωB97M-V in C-PCM": -16.4}, "energy_without_thermal_terms_by_ωB97M-V_kJ_per_mol": -85.0, "centre": "Sn6", "centre's_charge": 1.87, "centre's_neighbours": [{"atoms": "Sn6–O5", "group": "O(Sn), which leaves", "length_ang": 1.986, "bond_order": 0.68, "charge": -1.0, "hydrogen_bonds_accepted": 1}, {"atoms": "Sn6–C7", "group": "CH₃", "length_ang": 2.122, "bond_order": 0.86, "charge": -0.85, "angle_from_the_leaving_atom": 117}, {"atoms": "Sn6–O8", "group": "OH", "length_ang": 2.005, "bond_order": 0.66, "charge": -0.92, "hydrogen_bonds_accepted": 1, "angle_from_the_leaving_atom": 104}, {"atoms": "Sn6–O9", "group": "OH", "length_ang": 2.03, "bond_order": 0.61, "charge": -0.9, "hydrogen_bonds_accepted": 1, "angle_from_the_leaving_atom": 101}]}, {"point": "saddle 1", "what": "Between the two ends of its descents, Sn6–O14 forms.", "unstable_mode_per_cm": "36i", "that_mode_mostly_changes": ["Sn6–O14"], "free_energy_at_25_C_kJ_per_mol": {"ωB97M-V": -8.1, "PBE0-D3(BJ)": -2.9, "r²SCAN-D4": -18.4, "LC-ωPBE-D3(BJ)": -8.8, "ωB97M-V in C-PCM": -18.5}, "energy_without_thermal_terms_by_ωB97M-V_kJ_per_mol": -82.0, "centre": "Sn6", "centre's_charge": 1.81, "centre's_neighbours": [{"atoms": "Sn6–O5", "group": "O(Sn), which leaves", "length_ang": 2.009, "bond_order": 0.62, "charge": -0.98, "hydrogen_bonds_accepted": 1}, {"atoms": "Sn6–C7", "group": "CH₃", "length_ang": 2.128, "bond_order": 0.84, "charge": -0.85, "angle_from_the_leaving_atom": 141}, {"atoms": "Sn6–O8", "group": "OH", "length_ang": 2.053, "bond_order": 0.56, "charge": -0.9, "hydrogen_bonds_accepted": 1, "angle_from_the_leaving_atom": 99}, {"atoms": "Sn6–O9", "group": "OH", "length_ang": 2.062, "bond_order": 0.57, "charge": -0.98, "hydrogen_bonds_accepted": 0, "angle_from_the_leaving_atom": 92}, {"atoms": "Sn6–O14", "group": "O(P)", "length_ang": 3.214, "bond_order": 0.05, "charge": -1.08, "hydrogen_bonds_accepted": 1, "angle_from_the_leaving_atom": 70}, {"atoms": "Sn6–O15", "group": "OH₂", "length_ang": 2.342, "bond_order": 0.27, "charge": -0.76, "hydrogen_bonds_accepted": 0, "angle_from_the_leaving_atom": 86}]}, {"point": "intermediate 1", "what": "an intermediate with the bond whole, and a new group other than water on the metal", "molecules": "Sn₂C₂H₁₄PO₁₀⁻ + 2 H₂O", "free_energy_at_25_C_kJ_per_mol": {"ωB97M-V": -43.8, "PBE0-D3(BJ)": -40.4, "r²SCAN-D4": -55.1, "LC-ωPBE-D3(BJ)": -46.0, "ωB97M-V in C-PCM": -52.5}, "energy_without_thermal_terms_by_ωB97M-V_kJ_per_mol": -120.3, "centre": "Sn6", "centre's_charge": 1.83, "centre's_neighbours": [{"atoms": "Sn6–O5", "group": "O(Sn), which leaves", "length_ang": 2.005, "bond_order": 0.64, "charge": -1.01, "hydrogen_bonds_accepted": 1}, {"atoms": "Sn6–C7", "group": "CH₃", "length_ang": 2.123, "bond_order": 0.85, "charge": -0.86, "angle_from_the_leaving_atom": 122}, {"atoms": "Sn6–O8", "group": "OH", "length_ang": 2.007, "bond_order": 0.66, "charge": -0.91, "hydrogen_bonds_accepted": 1, "angle_from_the_leaving_atom": 114}, {"atoms": "Sn6–O9", "group": "OH₂", "length_ang": 2.331, "bond_order": 0.27, "charge": -0.75, "hydrogen_bonds_accepted": 0, "angle_from_the_leaving_atom": 84}, {"atoms": "Sn6–O14", "group": "O(P)", "length_ang": 2.112, "bond_order": 0.46, "charge": -1.03, "hydrogen_bonds_accepted": 0, "angle_from_the_leaving_atom": 91}]}, {"point": "saddle 2", "what": "Between the two ends of its descents, H28 moves from O12 to O5.", "unstable_mode_per_cm": "617i", "that_mode_mostly_changes": ["O12–H28", "O5–H28"], "free_energy_at_25_C_kJ_per_mol": {"ωB97M-V": -34.9, "PBE0-D3(BJ)": -37.0, "r²SCAN-D4": -53.6, "LC-ωPBE-D3(BJ)": -39.4, "ωB97M-V in C-PCM": -44.7}, "energy_without_thermal_terms_by_ωB97M-V_kJ_per_mol": -101.2, "centre": "Sn6", "centre's_charge": 1.84, "centre's_neighbours": [{"atoms": "Sn6–O5", "group": "OH(Sn), which leaves", "length_ang": 2.061, "bond_order": 0.53, "charge": -0.92, "hydrogen_bonds_accepted": 0}, {"atoms": "Sn6–C7", "group": "CH₃", "length_ang": 2.13, "bond_order": 0.84, "charge": -0.85, "angle_from_the_leaving_atom": 125}, {"atoms": "Sn6–O8", "group": "OH", "length_ang": 2.015, "bond_order": 0.64, "charge": -0.9, "hydrogen_bonds_accepted": 1, "angle_from_the_leaving_atom": 104}, {"atoms": "Sn6–O9", "group": "OH", "length_ang": 2.132, "bond_order": 0.45, "charge": -0.87, "hydrogen_bonds_accepted": 2, "angle_from_the_leaving_atom": 89}, {"atoms": "Sn6–O14", "group": "O(P)", "length_ang": 2.168, "bond_order": 0.4, "charge": -1.04, "hydrogen_bonds_accepted": 0, "angle_from_the_leaving_atom": 86}], "other_changing_bonds": [{"atoms": "O5–H28", "length_ang": 1.172, "bond_order": 0.45}, {"atoms": "O12–H28", "length_ang": 1.248, "bond_order": 0.38}]}, {"point": "intermediate 2", "what": "an intermediate with the bond whole, and a new group other than water on the metal", "molecules": "Sn₂C₂H₁₆PO₁₁⁻ + H₂O", "free_energy_at_25_C_kJ_per_mol": {"ωB97M-V": -43.6, "PBE0-D3(BJ)": -32.9, "r²SCAN-D4": -52.5, "LC-ωPBE-D3(BJ)": -44.1, "ωB97M-V in C-PCM": -51.1}, "energy_without_thermal_terms_by_ωB97M-V_kJ_per_mol": -117.8, "centre": "Sn6", "centre's_charge": 1.83, "centre's_neighbours": [{"atoms": "Sn6–O5", "group": "OH(Sn), which leaves", "length_ang": 2.088, "bond_order": 0.5, "charge": -0.87, "hydrogen_bonds_accepted": 0}, {"atoms": "Sn6–C7", "group": "CH₃", "length_ang": 2.137, "bond_order": 0.82, "charge": -0.86, "angle_from_the_leaving_atom": 171}, {"atoms": "Sn6–O8", "group": "OH₂", "length_ang": 2.271, "bond_order": 0.29, "charge": -0.74, "hydrogen_bonds_accepted": 0, "angle_from_the_leaving_atom": 81}, {"atoms": "Sn6–O9", "group": "OH₂", "length_ang": 2.312, "bond_order": 0.28, "charge": -0.73, "hydrogen_bonds_accepted": 0, "angle_from_the_leaving_atom": 83}, {"atoms": "Sn6–O14", "group": "O(P)", "length_ang": 2.103, "bond_order": 0.47, "charge": -1.03, "hydrogen_bonds_accepted": 0, "angle_from_the_leaving_atom": 88}, {"atoms": "Sn6–O17", "group": "OH", "length_ang": 2.067, "bond_order": 0.55, "charge": -0.93, "hydrogen_bonds_accepted": 1, "angle_from_the_leaving_atom": 86}]}, {"point": "held point 1", "what": "No lower saddle was found for this part, in which Sn6–O15 forms and Sn6–O5 breaks. In its place this is the structure relaxed with O5–Sn6 held apart, from which DFT falls to the bonded side when it's let go.", "force_left_on_that_bond_eV_per_ang": 0.07, "free_energy_at_25_C_kJ_per_mol": {"ωB97M-V": -20.8, "PBE0-D3(BJ)": -14.4, "r²SCAN-D4": -29.7, "LC-ωPBE-D3(BJ)": -22.5, "ωB97M-V in C-PCM": -34.0}, "energy_without_thermal_terms_by_ωB97M-V_kJ_per_mol": -88.7, "centre": "Sn6", "centre's_charge": 1.85, "centre's_neighbours": [{"atoms": "Sn6–O5", "group": "OH(Sn), which leaves", "length_ang": 3.648, "bond_order": 0, "charge": -0.94, "hydrogen_bonds_accepted": 0}, {"atoms": "Sn6–C7", "group": "CH₃", "length_ang": 2.123, "bond_order": 0.84, "charge": -0.86, "angle_from_the_leaving_atom": 68}, {"atoms": "Sn6–O8", "group": "OH", "length_ang": 2.005, "bond_order": 0.67, "charge": -0.94, "hydrogen_bonds_accepted": 0, "angle_from_the_leaving_atom": 152}, {"atoms": "Sn6–O9", "group": "OH", "length_ang": 2.06, "bond_order": 0.55, "charge": -0.9, "hydrogen_bonds_accepted": 1, "angle_from_the_leaving_atom": 64}, {"atoms": "Sn6–O10", "group": "O(P)", "length_ang": 2.027, "bond_order": 0.55, "charge": -1.01, "hydrogen_bonds_accepted": 0, "angle_from_the_leaving_atom": 68}, {"atoms": "Sn6–O15", "group": "OH₂", "length_ang": 2.406, "bond_order": 0.23, "charge": -0.76, "hydrogen_bonds_accepted": 0, "angle_from_the_leaving_atom": 124}]}, {"point": "the products' complex", "molecules": "SnCH₈PO₇⁻ + SnCH₈O₄ + H₂O", "free_energy_at_25_C_kJ_per_mol": {"ωB97M-V": -22.8, "PBE0-D3(BJ)": -19.7, "r²SCAN-D4": -34.4, "LC-ωPBE-D3(BJ)": -23.7, "ωB97M-V in C-PCM": -34.6}, "energy_without_thermal_terms_by_ωB97M-V_kJ_per_mol": -100.8, "centre": "Sn6", "centre's_charge": 1.84, "centre's_neighbours": [{"atoms": "Sn6–O5", "group": "OH(Sn), which leaves", "length_ang": 5.017, "bond_order": 0, "charge": -0.92, "hydrogen_bonds_accepted": 1}, {"atoms": "Sn6–C7", "group": "CH₃", "length_ang": 2.121, "bond_order": 0.86, "charge": -0.86}, {"atoms": "Sn6–O8", "group": "OH", "length_ang": 2.011, "bond_order": 0.64, "charge": -0.9, "hydrogen_bonds_accepted": 1}, {"atoms": "Sn6–O9", "group": "OH", "length_ang": 2.019, "bond_order": 0.64, "charge": -0.92, "hydrogen_bonds_accepted": 1}, {"atoms": "Sn6–O10", "group": "O(P)", "length_ang": 2.088, "bond_order": 0.49, "charge": -1.03, "hydrogen_bonds_accepted": 0}, {"atoms": "Sn6–O16", "group": "OH₂", "length_ang": 2.372, "bond_order": 0.24, "charge": -0.73, "hydrogen_bonds_accepted": 0}], "imaginary_modes_counted_as_real_per_cm": ["31i"]}], "barrier": {"at_25_C_kJ_per_mol": {"ωB97M-V": 23.0, "PBE0-D3(BJ)": 26.1, "r²SCAN-D4": 25.5, "LC-ωPBE-D3(BJ)": 23.5, "ωB97M-V in C-PCM": 18.5}, "range_over_the_methods_kJ_per_mol": 7.6, "that_range_as_percent_of_ωB97M-V's_barrier": 33, "by_ωB97M-V_it_runs": "from intermediate 1 to held point 1", "its_parts_by_ωB97M-V_kJ_per_mol": {"energy_in_a_vacuum": -30.7, "the_continuum": 62.2, "zero_point_energy": -6.9, "thermal_enthalpy": 1.1, "minus_T_times_entropy": -2.8}, "the_same_rise_by_the_structures'_B3LYP-D4_kJ_per_mol": 34.9}, "rates": [{"celsius": 25, "barrier_by_ωB97M-V_kJ_per_mol": 23.0, "log10_of_the_rate_per_second_with_1_mol_per_L_of_etchant": {"ωB97M-V": 8.8, "PBE0-D3(BJ)": 8.2, "r²SCAN-D4": 8.3, "LC-ωPBE-D3(BJ)": 8.7, "ωB97M-V in C-PCM": 9.6}}, {"celsius": 80, "barrier_by_ωB97M-V_kJ_per_mol": 22.7, "log10_of_the_rate_per_second_with_1_mol_per_L_of_etchant": {"ωB97M-V": 9.5, "PBE0-D3(BJ)": 9.1, "r²SCAN-D4": 9.1, "LC-ωPBE-D3(BJ)": 9.4, "ωB97M-V in C-PCM": 10.2}}, {"celsius": 160, "barrier_by_ωB97M-V_kJ_per_mol": 22.8, "log10_of_the_rate_per_second_with_1_mol_per_L_of_etchant": {"ωB97M-V": 10.2, "PBE0-D3(BJ)": 9.7, "r²SCAN-D4": 10.0, "LC-ωPBE-D3(BJ)": 10.2, "ωB97M-V in C-PCM": 10.7}}], "net_reaction": {"about": "That bond's reaction with the neutral reagent, between separate molecules in the continuum with no explicit water, each at 1 mol/L but for water, which is pure. Against eight measured equilibria, ωB97M-V's net reactions are 28 kJ/mol (109%) too favourable for the four in which HF replaces a borate's OH, and 6 (47%) off on average for the rest.", "smiles": "O=P(O)(O)O + [CH3][Sn]([OH])([OH])[O][Sn]([CH3])([OH])[OH] >> [CH3][Sn]([OH])([OH])[OH] + [CH3][Sn]([OH])([OH])[O]P(=O)(O)O", "free_energy_at_25_C_kJ_per_mol": {"ωB97M-V": -28.2, "PBE0-D3(BJ)": -31.0, "r²SCAN-D4": -27.5, "LC-ωPBE-D3(BJ)": -30.4, "CCSD(T)": -24.6, "ωB97M-V in C-PCM": -17.8}, "energy_without_thermal_terms_by_ωB97M-V_kJ_per_mol": -21.7}, "other_saddles_or_held_points": {"about": "These are the structures' own B3LYP-D4 energies, with no thermal terms, above the reactants' complex. None is on the paths above.", "list": [{"between": ["the reactants' complex", "intermediate 2"], "is_a_saddle": true, "energy_kJ_per_mol": 28.7, "changing_bonds_ang": ["Sn–O 3.13"]}]}, "starts_in_the_search": 10218, "doubts": ["Some of these results are doubtful; see the notes after them."], "series": ["Sn(OH)–OSn(OH)₂CH₃, with OH or CH₃ on the centre, in which what changes is the number of CH₃ groups on the centre", "Sn(CH₃)(OH)₂–OSn(OH)₂CH₃ with each etchant"], "structures_ang": {"the separate cluster": ["C 0.478 3.279 -1.339", "Sn 0.606 1.478 -0.224", "O 2.333 0.437 -0.178", "O 0.247 1.536 1.766", "O -0.559 -0.029 -0.794", "Sn -0.592 -1.748 0.231", "C -1.932 -3.265 -0.394", "O 1.352 -2.274 0.199", "O -0.909 -1.100 2.112", "H 0.717 3.039 -2.384", "H 1.204 3.986 -0.918", "H -0.548 3.657 -1.242", "H 3.039 0.895 0.306", "H -0.329 2.275 2.018", "H -1.854 -4.095 0.322", "H -2.945 -2.843 -0.394", "H -1.639 -3.589 -1.401", "H 1.882 -1.450 0.131", "H -0.551 -0.188 2.183"], "the reactants' complex": ["C 0.890 3.013 2.337", "Sn -0.400 1.922 1.049", "O -2.209 2.190 1.979", "O -1.213 2.584 -0.697", "O -0.570 -0.087 1.145", "Sn 0.719 -1.595 1.047", "C 0.698 -2.968 2.666", "O 0.379 -2.398 -0.758", "O 2.475 -0.599 0.834", "O -4.016 -1.245 -2.114", "P -2.825 -0.554 -1.533", "O -2.828 -0.805 0.049", "O -3.049 1.021 -1.714", "O -1.459 -0.925 -2.080", "O 2.360 -1.732 -2.495", "O 1.455 1.574 -0.338", "O 0.731 0.544 -2.676", "H 0.329 3.294 3.237", "H 1.739 2.364 2.590", "H 1.240 3.905 1.801", "H -2.916 1.695 1.538", "H -0.552 2.743 -1.389", "H 1.436 -3.752 2.449", "H 0.964 -2.418 3.577", "H -0.313 -3.390 2.741", "H -0.338 -1.886 -1.226", "H 3.125 -1.110 0.324", "H -1.966 -0.532 0.502", "H -2.321 1.606 -1.329", "H 1.677 -2.074 -1.861", "H 2.326 -2.333 -3.254", "H 1.186 1.210 -1.236", "H 2.005 0.848 0.064", "H -0.127 0.088 -2.474", "H 1.370 -0.201 -2.752"], "saddle 1": ["C -0.029 3.055 2.588", "Sn 0.462 1.760 0.975", "O -0.592 2.539 -0.636", "O 2.217 1.775 -0.049", "O -0.338 -0.047 0.736", "Sn 0.455 -1.833 0.268", "C 0.375 -3.316 -1.255", "O 2.132 -1.777 1.451", "O -0.750 -2.795 1.637", "O -4.333 -0.429 -1.759", "P -2.929 -0.115 -1.345", "O -2.861 -0.085 0.257", "O -2.612 1.390 -1.793", "O -1.828 -1.028 -1.847", "O 1.897 -0.655 -1.152", "O 1.957 0.647 2.475", "O 0.253 -0.088 -3.177", "H -0.485 2.447 3.381", "H 0.899 3.521 2.945", "H -0.733 3.811 2.219", "H -0.840 3.464 -0.484", "H 2.142 2.378 -0.806", "H 1.204 -4.012 -1.062", "H -0.589 -3.834 -1.178", "H 0.490 -2.840 -2.234", "H 2.064 -2.435 2.161", "H -0.923 -2.234 2.408", "H -1.887 -0.059 0.549", "H -1.801 1.808 -1.343", "H 2.154 0.233 -0.782", "H 1.371 -0.444 -1.976", "H 2.099 -0.299 2.157", "H 1.569 0.565 3.361", "H -0.570 -0.435 -2.722", "H 0.359 -0.632 -3.970"], "intermediate 1": ["C -0.594 3.210 2.095", "Sn 0.111 1.699 0.774", "O -1.829 2.116 -0.506", "O 1.045 1.988 -0.981", "O -0.537 -0.191 0.892", "Sn 0.224 -1.844 0.051", "C 0.178 -3.729 1.026", "O 1.291 -1.492 -1.612", "O 2.128 -1.290 1.278", "O -4.006 -2.016 -1.574", "P -2.818 -1.210 -1.143", "O -3.053 -0.784 0.401", "O -2.580 0.080 -1.934", "O -1.510 -2.072 -1.132", "O 3.264 0.470 -1.307", "O 1.976 1.252 1.626", "O -0.106 0.454 -2.997", "H -0.567 4.169 1.560", "H -1.625 2.962 2.382", "H 0.063 3.236 2.973", "H -2.588 2.349 0.053", "H 0.549 1.567 -1.727", "H 1.193 -4.147 1.021", "H -0.162 -3.562 2.057", "H -0.521 -4.381 0.488", "H 2.079 -0.927 -1.433", "H 2.959 -1.526 0.837", "H -2.188 -0.427 0.760", "H -2.139 1.330 -1.068", "H 3.733 0.421 -0.460", "H 2.504 1.089 -1.135", "H 2.163 -0.283 1.453", "H 1.998 1.483 2.567", "H -1.031 0.302 -2.679", "H 0.396 -0.300 -2.605"], "saddle 2": ["C -0.350 3.302 2.125", "Sn 0.167 1.952 0.566", "O -1.151 2.344 -0.981", "O 1.675 2.177 -0.754", "O -0.514 0.024 0.752", "Sn 0.259 -1.776 0.111", "C 0.119 -3.612 1.181", "O 0.860 -1.418 -1.779", "O 2.158 -1.176 0.874", "O -4.245 -2.152 -0.585", "P -3.010 -1.332 -0.797", "O -2.861 -0.158 0.208", "O -3.113 -0.707 -2.273", "O -1.692 -2.148 -0.757", "O 3.327 0.031 -1.269", "O 1.938 1.180 1.805", "O -0.827 0.452 -2.895", "H -1.311 3.769 1.873", "H -0.423 2.730 3.060", "H 0.444 4.057 2.198", "H -2.064 2.150 -0.711", "H 1.306 2.437 -1.613", "H 1.074 -3.811 1.684", "H -0.694 -3.503 1.912", "H -0.122 -4.404 0.461", "H 1.748 -1.002 -1.776", "H 1.729 1.153 2.753", "H -1.662 -0.009 0.521", "H -2.256 -0.257 -2.562", "H 2.789 0.848 -1.132", "H 3.140 -0.475 -0.444", "H 2.105 0.207 1.523", "H 2.533 -1.854 1.456", "H -0.887 1.181 -2.222", "H -0.188 -0.200 -2.513"], "intermediate 2": ["C -1.322 2.659 1.956", "Sn 0.361 2.270 0.710", "O 0.114 2.063 -1.325", "O 1.308 4.088 0.452", "O -0.117 0.116 0.653", "Sn 0.634 -1.604 -0.263", "C 1.668 -3.164 -1.294", "O 2.511 -0.934 0.824", "O 1.512 -0.084 -1.767", "O -3.482 -1.310 -2.255", "P -2.347 -0.667 -1.512", "O -2.656 -0.131 -0.117", "O -1.861 0.581 -2.415", "O -1.119 -1.641 -1.425", "O -2.681 -1.990 1.917", "O 2.133 1.535 1.381", "O -0.058 -2.602 1.411", "H -1.311 3.716 2.250", "H -2.227 2.422 1.380", "H -1.251 2.006 2.836", "H -1.162 1.148 -1.986", "H -2.792 -1.322 1.200", "H 2.027 -2.784 -2.259", "H 2.511 -3.494 -0.673", "H 0.960 -3.990 -1.447", "H 2.653 -1.426 1.649", "H 2.849 2.186 1.314", "H -1.107 0.071 0.523", "H 0.338 2.880 -1.799", "H -1.742 -2.271 1.794", "H 2.444 0.051 1.083", "H 1.444 -0.407 -2.680", "H 1.019 0.793 -1.732", "H 0.660 4.794 0.300", "H 0.086 -3.557 1.316"], "held point 1": ["C -2.172 -0.058 3.823", "Sn -1.027 0.301 2.069", "O 0.959 0.063 2.428", "O 1.434 -2.537 2.676", "O -2.015 0.322 0.303", "Sn 0.260 -0.720 -2.351", "C -1.530 0.114 -3.129", "O 1.562 -2.004 -3.175", "O -0.406 -2.208 -1.091", "O 1.223 0.225 -0.838", "P 1.793 1.678 -0.586", "O 2.510 1.650 0.741", "O 0.516 2.641 -0.486", "O 2.578 2.144 -1.794", "O 1.501 0.806 -3.736", "O -0.949 -1.898 1.451", "O -0.775 2.356 1.778", "H -3.161 -0.430 3.524", "H -2.269 0.883 4.381", "H -1.647 -0.810 4.427", "H 1.526 0.640 1.860", "H 2.076 -2.848 2.020", "H -1.500 0.032 -4.224", "H -2.376 -0.447 -2.712", "H -1.562 1.166 -2.819", "H 2.110 -1.541 -3.828", "H 0.183 -2.979 -1.118", "H 1.986 1.415 -3.088", "H -0.232 2.746 2.481", "H 0.927 1.381 -4.267", "H 1.430 -1.541 2.589", "H -2.027 1.224 -0.052", "H -0.764 -1.991 0.459", "H -0.178 -2.336 1.889", "H 0.016 2.563 0.394"], "the products' complex": ["C -0.800 -0.223 4.215", "Sn -0.253 0.221 2.208", "O -1.647 0.691 0.834", "O 1.467 -0.354 1.334", "O 0.558 2.128 2.353", "Sn 0.574 -0.110 -2.138", "C 1.491 0.059 -4.042", "O -0.313 1.503 -1.327", "O 1.022 -1.697 -0.974", "O -1.329 -0.868 -2.542", "P -2.306 -1.759 -1.689", "O -3.143 -0.751 -0.758", "O -1.483 -2.662 -0.768", "O -3.294 -2.451 -2.580", "O 1.057 3.440 0.089", "O 2.429 0.749 -0.933", "O -1.045 -1.979 1.729", "H -1.885 -0.389 4.243", "H -0.269 -1.134 4.521", "H -0.518 0.625 4.852", "H -1.181 1.084 0.044", "H 1.282 -1.040 0.644", "H 1.052 0.923 -4.558", "H 1.291 -0.866 -4.599", "H 2.570 0.202 -3.897", "H 0.303 2.170 -0.938", "H 0.186 -2.220 -0.884", "H -2.579 -0.256 -0.082", "H -0.479 -2.681 2.087", "H 2.017 3.420 -0.031", "H 0.896 2.974 0.960", "H 0.074 2.677 2.988", "H 2.215 0.508 0.012", "H 3.259 0.289 -1.141", "H -1.218 -2.226 0.767"]}, "notes_on_the_results": {"doubts": ["The highest point of the climb is held point 1, and no saddle, so the barrier is only a rough one."]}, "run_times": ["search by a learned potential (OrbMol-v2) plus a model of solvation (35 atoms): 1,203 s on 32 vCPUs (AMD EPYC).", "convergence of saddles, with the descents to their ends, by B3LYP-D4 in C-PCM water, in PySCF, 6 runs (35 atoms): 748 to 1,683 s each on 16 vCPUs (AMD EPYC, Intel Xeon).", "relaxation of the lowest candidates by B3LYP-D4 in C-PCM water, in PySCF, 8 runs (35 atoms): 352 to 1,212 s each on 16 vCPUs (AMD EPYC, Intel Xeon).", "search by a learned potential (OrbMol-v2) plus a model of solvation, 7 runs (11 to 35 atoms): 76 to 2,729 s each on 16 vCPUs (AMD EPYC, Intel Xeon).", "vibrations by B3LYP-D4 in C-PCM water, in PySCF, 16 runs (35 atoms): 775 to 1,381 s each on 32 vCPUs (AMD EPYC, Intel Xeon).", "def2-TZVPD single points in PySCF, in four functionals in SMD water, and in ωB97M-V also in C-PCM and a vacuum, 13 runs (35 atoms): 747 to 2,396 s each on 16 vCPUs (AMD EPYC, Intel Xeon).", "relaxation of the lowest candidates by B3LYP-D4 in C-PCM water, in PySCF, 2 runs (16 to 19 atoms): 215 to 281 s each on 8 vCPUs (AMD EPYC).", "vibrations by B3LYP-D4 in C-PCM water, in PySCF, 3 runs (16 to 19 atoms): 207 to 412 s each on 16 vCPUs (AMD EPYC, Intel Xeon).", "relaxation of the lowest candidates by B3LYP-D4 in C-PCM water, in PySCF, 3 runs (8 to 16 atoms): 66 to 199 s each on 4 vCPUs (AMD EPYC).", "search by a learned potential (OrbMol-v2) plus a model of solvation (8 atoms): 161 s on 4 vCPUs (AMD EPYC).", "vibrations by B3LYP-D4 in C-PCM water, in PySCF, 2 runs (8 to 11 atoms): 79 to 174 s each on 4 vCPUs (AMD EPYC, Intel Xeon).", "def2-TZVPD single points in PySCF, in four functionals in SMD water, and in ωB97M-V also in C-PCM and a vacuum, 5 runs (8 to 19 atoms): 126 to 623 s each on 4 vCPUs (AMD EPYC, Intel Xeon)."]}